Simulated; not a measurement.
{"formula": "Zn4Al3", "space_group": "P-1", "property": "orbital make-up of the electronic states", "method": {"name": "r²SCAN, with Löwdin's projections of the states", "program": "our DFT code", "known_error": "In our tests on 61 crystals, our DFT code and VASP agreed within 0.05 eV on a centre and 1 point on a share nine times in ten, but another choice of orbitals often changes a share by 10 to 60% of itself, and typically moves a centre by 0.1 eV, or by 0.3 for an early metal's d and 0.7 for a metal's p."}, "notes": ["Our DFT code projects the states on free atoms' orbitals, made orthogonal by Löwdin's method, and our own script averages over energy, so counts and shares are approximate.", "A shell's centre is the mean energy of the middle 80% of its filled states, over all its element's atoms, and its marks are the means around their 10% and 90% points. Its count includes its share of the bonds, so a formally empty shell has one too.", "In our tests against measurement (in arXiv:1505.05245 and arXiv:2007.11150), r²SCAN put the d states of Zn and Cd 1.6 to 3.2 eV too high.", "Energies are from the Fermi level, and states are counted down to −17 eV. A shell may have gaps between its marks, so its centre is a mean and needn't be a level. Weight in a distant band can pull a mark far out, and the centre too.", "Densities of states are of both spins, and are converged to about 5%, except beside narrow peaks and in dips. Those at the Fermi level are averaged over about 0.1 eV, so beside a steep edge they take in its tail.", "The remaining notes are on the crystal's structure and ground state.", "The crystal's structure is within 0.1 Å of space group C2/m."], "caution": "Some of these results are doubtful; see the notes after them.", "values": {"filled_shells": {"Zn 3d": {"electrons_per_atom": 9.9, "centre_eV": -7.97, "lower_mark_eV": -8.4, "upper_mark_eV": -7.5}, "Al 3p": {"electrons_per_atom": 2.8, "centre_eV": -4.43, "lower_mark_eV": -8.9, "upper_mark_eV": -0.9}}, "states_at_the_fermi_level_per_eV_per_atom": 0.28, "mean_states_per_eV_per_atom_in_ranges_from_the_fermi_level": {"−1.5 to 0 eV": 0.3, "−0.3 to 0 eV": 0.28, "0 to 0.3 eV": 0.29, "0 to 1.5 eV": 0.32}, "shares_at_the_fermi_level_percent": {"Al 3p": 45, "Zn 3d": 2, "the rest": 53}, "states_at_the_fermi_level_per_eV_per_atom_of_its_element": {"Zn 3d": 0.012, "Al 3p": 0.3}}, "structure": {"cell": {"a": 3.932, "b": 4.758, "c": 6.269, "alpha": 96.76, "beta": 90.57, "gamma": 113.64}, "sites": [["Zn", "2i", 0.1413, 0.2839, 0.429], ["Zn", "2i", 0.2869, 0.5739, 0.8543], ["Al", "1a", 0, 0, 0], ["Al", "2i", 0.4263, 0.8513, 0.2863]], "relaxed_in": "r²SCAN", "starting_structure": "a calculated one from the Alexandria database"}, "ground_state": {"method": "r²SCAN", "program": "our DFT code", "energy_above_hull_meV_per_atom": 42, "magnetic_order": "none"}, "notes_on_the_results": {"notes": ["Within 1.5 eV of the Fermi level the density of states, per eV and atom and averaged over about 0.1 eV, is highest (0.34) at +0.75 eV. Within 1.5 eV of the Fermi level it is lowest (0.28) at −0.35 eV.", "The rest of the states lies in shells that aren't named, such as most elements' outer s, or in no orbital, as between the atoms. At the Fermi level it is so large that the named shells are a poor description. Most metals' empty p shells aren't projected on, so their neighbours' counts and shares take in part of that weight."]}, "run_times": {"this_property": ["Our DFT code, r²SCAN single point with density of states (7 atoms, 480 k-points, 2,970-point k-mesh for the density of states): 26 s on 16 vCPUs (AMD EPYC)."]}}